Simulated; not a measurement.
{"formula": "C15H6F3NO6S", "space_group": "P-1", "property": "orbital make-up of the electronic states", "method": {"name": "r²SCAN+rVV10, with Löwdin's projections of the states", "program": "our DFT code", "known_error": "In our tests on 61 crystals, our DFT code and VASP agreed within 0.05 eV on a centre and 1 point on a share nine times in ten, but another choice of orbitals often changes a share by 10 to 60% of itself, and typically moves a centre by 0.1 eV, or by 0.3 for an early metal's d and 0.7 for a metal's p."}, "notes": ["Our DFT code projects the states on free atoms' orbitals, made orthogonal by Löwdin's method, and our own script averages over energy, so counts and shares are approximate.", "A shell's centre is the mean energy of the middle 80% of its filled states, over all its element's atoms, and its marks are the means around their 10% and 90% points. Its count includes its share of the bonds, so a formally empty shell has one too.", "Energies are from the valence-band top, and states are counted down to −12 eV. A shell may have gaps between its marks, so its centre is a mean and needn't be a level. Weight in a distant band can pull a mark far out, and the centre too.", "The shares of the highest filled and the lowest empty state are means over any states that are degenerate with them. Those within 0.3 eV can differ, since a flatter band nearby can outweigh that state.", "The rest of the states lies in shells that aren't named, such as most elements' outer s, or in no orbital, as between the atoms.", "The remaining notes are on the crystal's structure and ground state.", "In a crystal of molecules, the gap in r²SCAN+rVV10 was typically 35 to 45% narrower than by G₀W₀ in our tests."], "caution": "Some of these results are doubtful; see the notes after them.", "values": {"filled_shells": {"C 2p": {"electrons_per_atom": 2.5, "centre_eV": -5.4, "lower_mark_eV": -10.4, "upper_mark_eV": -1.2}, "H 1s": {"electrons_per_atom": 0.6, "centre_eV": -6.21, "lower_mark_eV": -10.3, "upper_mark_eV": -3.6}, "O 2p": {"electrons_per_atom": 4.5, "centre_eV": -4.83, "lower_mark_eV": -8.8, "upper_mark_eV": -2.1}, "N 2p": {"electrons_per_atom": 3.5, "centre_eV": -3.11, "lower_mark_eV": -4.4, "upper_mark_eV": -1.7}, "S 3p": {"electrons_per_atom": 1.4, "centre_eV": -7.73, "lower_mark_eV": -10.8, "upper_mark_eV": -4.8}, "F 2p": {"electrons_per_atom": 5.0, "centre_eV": -6.9, "lower_mark_eV": -10.4, "upper_mark_eV": -5.0}}, "shares_within_0.3_eV_of_the_valence_band_top_percent": {"C 2p": 73, "O 2p": 16, "N 2p": 9, "the rest": 1}, "shares_within_0.3_eV_of_the_conduction_band_bottom_percent": {"C 2p": 81, "O 2p": 12, "N 2p": 3, "the rest": 3}, "shares_of_the_highest_filled_state_percent": {"C 2p": 73, "O 2p": 17, "N 2p": 8, "the rest": 1}, "shares_of_the_lowest_empty_state_percent": {"C 2p": 83, "O 2p": 9, "N 2p": 4, "the rest": 4}}, "structure": {"cell": {"a": 6.506, "b": 9.327, "c": 12.06, "alpha": 99.89, "beta": 105.43, "gamma": 93.33}, "sites": [["C", "2i", 0.0127, 0.2118, 0.4594], ["C", "2i", 0.0016, 0.8961, 0.6458], ["C", "2i", 0.0144, 0.0859, 0.8603], ["C", "2i", 0.0467, 0.4402, 0.6475], ["C", "2i", 0.1248, 0.6681, 0.3833], ["C", "2i", 0.1386, 0.7815, 0.4762], ["C", "2i", 0.155, 0.0243, 0.1907], ["C", "2i", 0.1606, 0.119, 0.2975], ["C", "2i", 0.1666, 0.0123, 0.698], ["C", "2i", 0.1693, 0.1038, 0.8042], ["C", "2i", 0.1854, 0.3227, 0.4981], ["C", "2i", 0.2065, 0.4369, 0.5921], ["C", "2i", 0.3171, 0.669, 0.9356], ["C", "2i", 0.338, 0.2323, 0.3454], ["C", "2i", 0.3338, 0.0519, 0.6505], ["H", "2i", 0.0205, 0.1569, 0.9422], ["H", "2i", 0.248, 0.6647, 0.338], ["H", "2i", 0.2738, 0.8641, 0.4985], ["H", "2i", 0.2982, 0.1917, 0.8416], ["H", "2i", 0.3365, 0.5244, 0.6162], ["H", "2i", 0.4107, 0.1216, 0.1853], ["O", "2i", 0.051, 0.5694, 0.7285], ["O", "2i", 0.0496, 0.4249, 0.8834], ["O", "2i", 0.1045, 0.3352, 0.1164], ["O", "2i", 0.3059, 0.0376, 0.1368], ["O", "2i", 0.344, 0.3292, 0.4436], ["O", "2i", 0.4877, 0.2495, 0.3031], ["N", "2i", 0.4735, 0.0965, 0.6186], ["S", "2i", 0.0478, 0.5693, 0.8598], ["F", "2i", 0.3281, 0.8007, 0.9086], ["F", "2i", 0.3463, 0.6828, 0.0505], ["F", "2i", 0.4663, 0.5941, 0.9044]], "relaxed_in": "r²SCAN+rVV10", "starting_structure": "a measured one from the Crystallography Open Database"}, "ground_state": {"method": "r²SCAN+rVV10", "program": "our DFT code", "energy_above_hull_meV_per_atom": 316, "magnetic_order": "none"}, "notes_on_the_results": {"notes": ["What a shell has below the lowest energy that is counted, as in the 2s bands of N, O and F, is left out, so its count can be short. That limit may run through a band here, so the marks and centres of C 2p, H 1s, S 3p and F 2p may depend on it.", "The remaining notes are on the crystal's structure and ground state.", "Its volume ends 8% smaller than in the measured structure from which it began. The calculation leaves out thermal and zero-point expansion."]}, "run_times": {"this_property": ["Our DFT code, r²SCAN+rVV10 single point with density of states (64 atoms, 36 k-points, 270-point k-mesh for the density of states): 5.8 min on 16 vCPUs (Intel Xeon)."]}}